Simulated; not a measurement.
{"series": "MoBr4* + Si* → MoBr3* + SiBr*, on the clean faces of conductors", "what_changes": "the face", "about": "These values are gathered from the members' own records, and the series may have further members that aren't given here. A pair of members is compared in the methods that have both. The methods disagree on it if two put it in opposite orders, each by more than any stated margin, and it's otherwise too close to tell if one is within that margin. Signs are counted likewise. A percentage is null where the mean size is within the margin. Agreement between methods doesn't show that they're right.", "quantities": [{"quantity": "the barrier, as the rise from the reactants to the highest of them, the top and the products, in eV", "methods_and_checks": ["Plane-wave PAW DFT. rev-vdW-DF2 made the structures and vibrations, from starts that learned potentials proposed, and r²SCAN+rVV10, optB88-vdW and RPBE are single points on those structures. optB88-vdW is close kin to rev-vdW-DF2, so their agreement shows little, and RPBE has no dispersion, so it binds large fragments too weakly. A star marks what is adsorbed. Each fragment is alone in its cell on a clean face, where a film that grows is crowded and rough. Energies are electronic, with no zero-point energy unless they say so. Against 15 barriers of small molecules on Ru, Rh, Ir and NiAl, derived from measurements (three are those of functionals that match molecular beams, one of them RPBE), the mean absolute error was 0.41 eV (46% of the mean size) in rev-vdW-DF2, 0.50 (55%) in r²SCAN+rVV10, 0.35 (39%) in optB88-vdW and 0.16 (18%) in RPBE. On average rev-vdW-DF2 put the 7 from the gas 0.56 eV (77%) too low, the 5 splittings on the surface 0.29 eV (31%) too low and the 3 recombinations 0.28 eV (22%) too high. In rev-vdW-DF2, 29 differences between them of over 0.2 eV (0.87 on average) were 58% off, and 86% had the right sign. So rev-vdW-DF2 missed our pass mark (0.2 eV and 25%, with differences under 50% off and 85% right in sign). RPBE met it. Trends between faces are barely tested. No measured case had a halogen, a precursor or a large ligand, or was on Mo or a silicide. In all 26 whole reactions that were checked against tabulated enthalpies (of metal halides, carbonyls and RuO₄), all four methods put the way from the gaseous precursor to the film too far uphill, by a mean 1.6 to 1.9 eV a molecule (47% to 57% of the mean size). Their spread doesn't show this error, and how it's shared among the steps is unknown."], "members": [{"member": "Mo(110)", "note": "On the lowest proposed path DFT couldn't converge this step's saddle, so the barrier is only an estimate, which may be too high or too low. ", "rev-vdW-DF2": 1.58, "r²SCAN+rVV10": 1.76, "optB88-vdW": 1.57, "RPBE": 1.52}, {"member": "Mo₃Si(110)", "note": "On a rigid slab the saddle has no imaginary mode, so its lowest one is left out of the rates. ", "rev-vdW-DF2": 0.48, "r²SCAN+rVV10": 0.53, "optB88-vdW": 0.45, "RPBE": 0.42}, {"member": "Mo₅Si₃(110)", "note": "On the lowest proposed path DFT couldn't converge this step's saddle, so the barrier is only an estimate, which may be too high or too low.", "rev-vdW-DF2": 0.0, "r²SCAN+rVV10": 0.0, "optB88-vdW": 0.0, "RPBE": 0.0}, {"member": "hexagonal MoSi₂(10-11)", "note": "Further bonds part past its top. MoBr4* moves an atom of the slab by 1.02 Å, so it doesn't simply lie on the face as that was cut. MoBr3* moves an atom of the slab by 1.16 Å, so it doesn't simply lie on the face as that was cut. ", "r²SCAN+rVV10": 1.8, "optB88-vdW": 1.47, "RPBE": 1.29}, {"member": "tetragonal MoSi₂(110)", "rev-vdW-DF2": 1.08, "r²SCAN+rVV10": 1.11, "optB88-vdW": 1.05, "RPBE": 1.02}, {"member": "tetragonal MoSi₂(112)", "note": "SiBr* moves distant atoms of the slab by up to 0.43 Å, so its energy may include a change of the face itself. ", "r²SCAN+rVV10": 1.28, "optB88-vdW": 0.88, "RPBE": 1.01}]}, {"quantity": "the reaction's energy, in eV", "methods_and_checks": ["Plane-wave PAW DFT. rev-vdW-DF2 made the structures and vibrations, from starts that learned potentials proposed, and r²SCAN+rVV10, optB88-vdW and RPBE are single points on those structures. optB88-vdW is close kin to rev-vdW-DF2, so their agreement shows little, and RPBE has no dispersion, so it binds large fragments too weakly. A star marks what is adsorbed. Each fragment is alone in its cell on a clean face, where a film that grows is crowded and rough. Energies are electronic, with no zero-point energy unless they say so. Against 9 binding energies of H, O and small molecules on Ru, Rh and Ir, derived from measurements, the mean absolute error was 0.33 eV (29% of the mean size) in rev-vdW-DF2, 0.49 (43%) in r²SCAN+rVV10, 0.33 (29%) in optB88-vdW and 0.29 (25%) in RPBE. In rev-vdW-DF2, all of them were too strong. RPBE's error is mostly that of NH₃ and two alkanes, which it binds too weakly or not at all. In rev-vdW-DF2, 7 differences between them of over 0.2 eV (0.61 on average) were 25% off, and 100% had the right sign. So rev-vdW-DF2 missed our pass mark (0.2 eV and 25%, with differences under 50% off and 85% right in sign). Trends between faces are barely tested. No measured case had a halogen, a precursor or a large ligand, or was on Mo or a compound. In all 26 whole reactions that were checked against tabulated enthalpies (of metal halides, carbonyls and RuO₄), all four methods put the way from the gaseous precursor to the film too far uphill, by a mean 1.6 to 1.9 eV a molecule (47% to 57% of the mean size). Their spread doesn't show this error, and how it's shared among the steps is unknown."], "members": [{"member": "Mo₃Si(110)", "rev-vdW-DF2": -0.31, "r²SCAN+rVV10": -0.37, "optB88-vdW": -0.32, "RPBE": -0.51}, {"member": "Mo₅Si₃(110)", "rev-vdW-DF2": -1.95, "r²SCAN+rVV10": -2.05, "optB88-vdW": -1.9, "RPBE": -1.86}, {"member": "hexagonal MoSi₂(10-11)", "note": "MoBr4* moves an atom of the slab by 1.02 Å, so it doesn't simply lie on the face as that was cut. MoBr3* moves an atom of the slab by 1.16 Å, so it doesn't simply lie on the face as that was cut.", "rev-vdW-DF2": -0.28, "r²SCAN+rVV10": -0.2, "optB88-vdW": -0.36, "RPBE": -0.5}, {"member": "tetragonal MoSi₂(110)", "rev-vdW-DF2": 0.8, "r²SCAN+rVV10": 1.05, "optB88-vdW": 0.77, "RPBE": 0.62}, {"member": "tetragonal MoSi₂(112)", "note": "SiBr* moves distant atoms of the slab by up to 0.43 Å, so its energy may include a change of the face itself.", "rev-vdW-DF2": -1.46, "r²SCAN+rVV10": -1.52, "optB88-vdW": -1.3, "RPBE": -1.6}], "agreement": {"margin": 0.05, "all methods but RPBE": {"on_each_member's_sign": {"agree": 5, "disagree": 0}, "on_each_pair's_order": {"agree": 9, "disagree": 0, "too_close_to_tell": 1}}, "all methods": {"on_each_member's_sign": {"agree": 5, "disagree": 0}, "on_each_pair's_order": {"agree": 9, "disagree": 0, "too_close_to_tell": 1}}, "r²SCAN+rVV10 against rev-vdW-DF2": {"on_each_member's_sign": {"agree": 5, "disagree": 0}, "on_each_pair's_order": {"agree": 9, "disagree": 0, "too_close_to_tell": 1}, "mean_difference": 0.022, "mean_absolute_difference_as_percent_of_the_mean_size": 11.5, "mean_absolute_difference_in_changes_between_members_as_percent_of_their_mean_size": 12.6}, "optB88-vdW against rev-vdW-DF2": {"on_each_member's_sign": {"agree": 5, "disagree": 0}, "on_each_pair's_order": {"agree": 9, "disagree": 0, "too_close_to_tell": 1}, "mean_difference": 0.018, "mean_absolute_difference_as_percent_of_the_mean_size": 6.9, "mean_absolute_difference_in_changes_between_members_as_percent_of_their_mean_size": 8.4}, "RPBE against rev-vdW-DF2": {"on_each_member's_sign": {"agree": 5, "disagree": 0}, "on_each_pair's_order": {"agree": 9, "disagree": 0, "too_close_to_tell": 1}, "mean_difference": -0.13, "mean_absolute_difference_as_percent_of_the_mean_size": 17.3, "mean_absolute_difference_in_changes_between_members_as_percent_of_their_mean_size": 10.2}}}]}